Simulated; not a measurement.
{"material": "amorphous SiO₂/largely crystalline HfO₂ with an oxide layer of 75% Zr and 25% La", "family": "dipole layers between amorphous silica and largely crystalline hafnia", "design": {"dopant": "La", "codopant": "Zr", "share": 75}, "added_cations_1e14_per_cm2": {"La": 1.81, "Zr": 5.44}, "method": "Learned potentials made this structure. NEP89 quenched the two films, and PET-MAD relaxed them, and then, with every mass set to 25 u, melted the middle of the stack at 5000 K, held it at 3200 K for 4.5 ps, cooled it to 1400 K in 9 ps and then to 100 K, and relaxed it. r²SCAN at 500 eV (PAW, Γ point, dipole correction) then relaxed it for up to 12 steps, towards 0.12 eV/Å. Atoms tagged 0 stayed where the potentials put them, and those tagged 2 moved as one body. The undoped stacks' and crystalline oxides' values were calculated beforehand in the DFT code, with the same PAW files. A threshold shift is the vacuum step of a blank, which is the same stack with a layer of HfO₂, less this stack's.", "check_against_measurements": "This method missed its check: for six elements, differences between mean shifts were 0.32 V off, where 0.25 was allowed and predicting no change gives 0.44. That supports a large change's direction, and not its size. The other quantities are unchecked. No measured shift was compared for Zr.", "limits": "There is no silicon channel, gate metal or fixed charge, and the layer was put at the interface by hand. The potentials have no explicit long-range electrostatics. PET-MAD's energies favour large dipoles more than r²SCAN's do, so it probably exaggerates differences between layers. The slab's free faces can set its gap. The melt's height is fixed by an assumed volume for each oxide, which the added thickness mostly repeats.", "note": "This is one small glass. Its step scatters from glass to glass by 0.6 to 1.2 V, depending on the layer, so only the mean of many is a prediction. A state's shares are as the DFT code divides it among the atoms, and another division would give other shares.", "zero_of_the_shifts": "The blank only adds HfO₂ to HfO₂, which should shift nothing, yet its vacuum step lies 0.26 ± 0.05 V from that of the stack with no layer, for an unknown cause. So the zero of these shifts is unsure by about that much, and those from the blank were mostly more negative than the measured ones. This layer's mean shift is negative from the blank and positive from the stack with no layer, so the calculation doesn't show which way it moves a threshold.", "threshold_shift_of_all_cells_V": {"mean": -0.254, "standard_error": 0.067, "cells": 128, "mean_from_the_stack_with_no_layer": 0.01}, "r2SCAN": {"vacuum_step_hafnia_less_silica_eV": -1.716, "slab_gap_eV": 3.988, "highest_filled_state_shares": {"O": 0.94, "Si": 0.0, "Hf": 0.06, "La": 0.0, "Zr": 0.0}, "lowest_empty_state_shares": {"O": 0.36, "Si": 0.0, "Hf": 0.45, "La": 0.0, "Zr": 0.18}, "threshold_shift_V": 0.294, "largest_force_left_eV_per_angstrom": 0.061, "dopants": {"La": {"effective_coordination_number": 4.44, "oxygen_bond_angstrom": 2.379, "share_of_its_oxygens_on_Si": 0.4, "share_of_its_oxygens_on_Hf": 0.6}, "Zr": {"effective_coordination_number": 4.74, "oxygen_bond_angstrom": 2.059, "share_of_its_oxygens_on_Si": 0.44, "share_of_its_oxygens_on_Hf": 0.56}}, "Si_O_Si_bridges": 40, "oxygens_on_one_Si": 16, "O_O_bonds": 0}, "structure_from_the_learned_potentials": {"cell_angstrom": [10.5, 10.5, 29.0], "elements": "O O Si O O O O O O Si Si O Si Si Si O O O Si O O O Si O O O Si Si O O Si O O O Si O Si O O Si O O O O O Si O Si O Si Si O O Si Si Si O O O O O Si O O O O Si Si O O O O Hf Hf O Hf O O Hf O Hf O O Hf Hf O Hf O Hf O O O O O O Hf O O O O O Hf O Hf O O Hf Hf O O Hf O O O O O O O O O Hf O O O O Hf O O Hf Hf Hf O O Hf O Hf Hf O O O O O Hf O La O Zr La O O O Zr O O O Zr O O O O Zr O O Zr Zr O O", "tags": "10000100011111010100010000011110100100011101110110011100100100010010101011121212111122212122221111112211112121212221212212112212111122222222112211111111111111111111111", "positions_angstrom": [[4.567, 5.157, 17.994], [2.27, 1.735, 8.233], [4.449, 5.534, 6.036], [8.019, 7.15, 5.043], [8.524, 3.012, 6.268], [9.685, 5.342, 10.069], [5.318, 6.712, 5.295], [0.569, 9.319, 8.483], [6.514, 10.289, 7.533], [3.027, 0.791, 9.382], [0.447, 8.112, 11.849], [5.864, 9.061, 9.656], [0.757, 4.203, 11.768], [1.996, 0.13, 12.27], [6.81, 8.898, 8.351], [5.358, 1.952, 17.569], [5.598, 1.404, 5.67], [8.339, 8.999, 8.953], [6.651, 0.181, 5.935], [6.735, 7.722, 7.241], [9.37, 0.597, 7.687], [4.994, 9.876, 11.966], [8.494, 4.187, 7.38], [1.124, 5.967, 8.159], [9.398, 8.479, 6.734], [2.342, 7.92, 7.012], [1.857, 1.486, 6.646], [9.556, 3.69, 9.977], [4.579, 0.983, 9.851], [9.664, 9.083, 12.11], [4.71, 1.235, 16.272], [7.057, 4.287, 8.081], [5.411, 5.457, 12.326], [2.818, 5.676, 5.942], [5.484, 4.293, 8.425], [0.384, 3.061, 10.653], [4.62, 2.615, 6.168], [8.17, 0.663, 5.499], [8.886, 5.684, 6.964], [5.165, 5.863, 13.875], [1.838, 9.014, 12.124], [6.385, 5.533, 14.844], [1.88, 10.378, 6.414], [0.516, 6.94, 12.926], [1.58, 5.306, 10.863], [0.63, 6.069, 9.745], [4.791, 5.529, 7.631], [5.284, 4.008, 11.589], [6.963, 0.719, 10.92], [1.972, 9.331, 7.647], [1.638, 6.504, 6.692], [8.264, 2.928, 10.491], [0.66, 0.598, 13.131], [7.582, 2.042, 11.647], [9.27, 1.555, 6.364], [6.573, 7.714, 5.621], [0.502, 7.573, 10.313], [0.367, 1.914, 6.087], [4.869, 4.063, 5.436], [5.286, 4.308, 10.007], [4.868, 2.918, 7.77], [9.285, 6.987, 6.082], [3.149, 9.836, 8.639], [0.767, 3.1, 17.962], [9.59, 3.572, 8.408], [6.321, 9.27, 5.149], [5.6, 10.412, 10.557], [9.541, 9.507, 7.99], [2.204, 0.781, 10.806], [3.066, 2.214, 5.848], [1.63, 3.664, 12.999], [0.346, 6.641, 5.69], [4.901, 1.369, 19.485], [0.139, 5.066, 17.157], [10.172, 0.499, 20.339], [3.112, 0.742, 22.42], [8.511, 1.602, 18.628], [8.362, 9.833, 21.941], [6.282, 8.653, 17.692], [6.61, 7.428, 23.954], [9.894, 1.868, 17.268], [0.525, 4.961, 15.191], [9.71, 5.879, 20.366], [3.268, 9.442, 17.304], [10.111, 5.989, 22.431], [3.108, 4.615, 23.904], [8.365, 3.324, 23.527], [5.225, 10.172, 15.885], [4.863, 8.576, 23.525], [6.595, 0.611, 20.326], [1.363, 7.105, 22.138], [4.86, 1.86, 22.134], [4.862, 7.107, 22.136], [3.11, 9.866, 23.888], [7.179, 8.529, 19.485], [8.346, 10.271, 19.686], [8.121, 9.645, 17.323], [3.962, 3.215, 12.046], [4.875, 10.044, 18.493], [0.664, 0.013, 17.533], [10.11, 7.427, 23.954], [3.112, 5.988, 22.431], [2.88, 0.511, 20.107], [1.486, 3.664, 19.927], [3.821, 4.999, 14.358], [10.166, 3.099, 20.389], [6.611, 5.992, 22.428], [1.432, 0.379, 15.109], [10.116, 2.175, 23.947], [9.929, 1.19, 15.302], [8.362, 8.579, 23.526], [4.39, 7.789, 17.282], [8.367, 4.584, 21.948], [1.366, 1.859, 22.129], [1.357, 9.831, 21.94], [9.251, 3.503, 16.189], [6.614, 9.871, 23.897], [2.208, 8.45, 18.728], [4.867, 9.832, 21.942], [10.116, 4.617, 23.905], [1.234, 9.866, 19.862], [3.112, 2.172, 23.954], [8.6, 4.745, 18.327], [6.792, 5.69, 20.221], [4.857, 4.581, 21.948], [4.861, 3.324, 23.529], [3.125, 0.888, 16.593], [6.612, 4.618, 23.899], [4.971, 4.616, 19.883], [8.431, 6.809, 19.206], [3.02, 6.473, 18.32], [3.522, 3.062, 19.814], [8.36, 7.108, 22.136], [10.114, 0.74, 22.421], [6.612, 2.178, 23.95], [1.362, 8.575, 23.525], [6.612, 0.742, 22.422], [3.114, 7.425, 23.957], [10.111, 9.869, 23.896], [8.363, 1.859, 22.134], [3.391, 5.933, 20.287], [3.045, 0.538, 13.515], [1.364, 3.324, 23.527], [1.362, 4.58, 21.946], [2.044, 6.807, 14.49], [6.998, 6.828, 17.54], [9.101, 10.232, 13.597], [6.651, 4.587, 16.782], [6.452, 3.053, 12.185], [6.3, 3.095, 19.742], [1.68, 2.408, 15.081], [3.352, 3.005, 13.9], [9.675, 6.876, 17.39], [9.823, 8.72, 19.258], [10.273, 9.212, 15.083], [5.28, 9.408, 13.836], [7.194, 9.546, 13.91], [9.859, 4.276, 12.651], [1.37, 5.303, 18.876], [1.806, 6.397, 16.75], [8.361, 3.735, 20.038], [8.54, 1.579, 12.874], [4.887, 2.234, 15.031], [10.363, 3.276, 14.324], [9.919, 8.84, 17.04], [4.718, 7.464, 13.952], [2.413, 9.081, 15.525]]}, "structure_after_r2SCAN": {"cell_angstrom": [10.5, 10.5, 29.0], "elements": "O O Si O O O O O O Si Si O Si Si Si O O O Si O O O Si O O O Si Si O O Si O O O Si O Si O O Si O O O O O Si O Si O Si Si O O Si Si Si O O O O O Si O O O O Si Si O O O O Hf Hf O Hf O O Hf O Hf O O Hf Hf O Hf O Hf O O O O O O Hf O O O O O Hf O Hf O O Hf Hf O O Hf O O O O O O O O O Hf O O O O Hf O O Hf Hf Hf O O Hf O Hf Hf O O O O O Hf O La O Zr La O O O Zr O O O Zr O O O O Zr O O Zr Zr O O", "tags": "10000100011111010100010000011110100100011101110110011100100100010010101011121212111122212122221111112211112121212221212212112212111122222222112211111111111111111111111", "positions_angstrom": [[4.544, 5.212, 17.941], [2.27, 1.735, 8.233], [4.449, 5.534, 6.036], [8.019, 7.15, 5.043], [8.524, 3.012, 6.268], [9.718, 5.347, 10.07], [5.318, 6.712, 5.295], [0.569, 9.319, 8.483], [6.514, 10.289, 7.533], [3.037, 0.793, 9.372], [0.483, 8.132, 11.84], [5.869, 9.068, 9.656], [0.813, 4.179, 11.728], [2.039, 0.14, 12.268], [6.81, 8.898, 8.351], [5.381, 2.011, 17.523], [5.598, 1.404, 5.67], [8.34, 9.0, 8.952], [6.651, 0.181, 5.935], [6.735, 7.722, 7.241], [9.37, 0.597, 7.687], [4.975, 9.883, 11.94], [8.494, 4.187, 7.38], [1.124, 5.967, 8.159], [9.398, 8.479, 6.734], [2.342, 7.92, 7.012], [1.857, 1.486, 6.646], [9.576, 3.699, 9.972], [4.59, 0.995, 9.829], [9.701, 9.104, 12.085], [4.749, 1.258, 16.238], [7.057, 4.287, 8.081], [5.432, 5.506, 12.294], [2.818, 5.676, 5.942], [5.484, 4.293, 8.425], [0.417, 3.057, 10.607], [4.62, 2.615, 6.168], [8.17, 0.663, 5.499], [8.886, 5.684, 6.964], [5.196, 5.905, 13.846], [1.877, 9.021, 12.13], [6.427, 5.558, 14.79], [1.88, 10.378, 6.414], [0.544, 6.952, 12.905], [1.628, 5.292, 10.834], [0.661, 6.073, 9.745], [4.791, 5.529, 7.631], [5.318, 4.043, 11.585], [6.954, 0.742, 10.927], [1.972, 9.331, 7.647], [1.638, 6.504, 6.692], [8.29, 2.925, 10.477], [0.699, 0.609, 13.117], [7.596, 2.062, 11.637], [9.27, 1.555, 6.364], [6.573, 7.714, 5.621], [0.553, 7.578, 10.309], [0.367, 1.914, 6.087], [4.869, 4.063, 5.436], [5.296, 4.322, 10.004], [4.868, 2.918, 7.77], [9.285, 6.987, 6.082], [3.149, 9.836, 8.639], [0.743, 3.122, 17.923], [9.59, 3.572, 8.408], [6.321, 9.27, 5.149], [5.601, 10.426, 10.545], [9.541, 9.507, 7.99], [2.222, 0.782, 10.799], [3.066, 2.214, 5.848], [1.664, 3.593, 12.949], [0.346, 6.641, 5.69], [4.883, 1.434, 19.435], [0.123, 5.111, 17.106], [10.124, 0.536, 20.287], [3.069, 0.782, 22.358], [8.489, 1.688, 18.584], [8.319, 9.874, 21.88], [6.262, 8.712, 17.64], [6.568, 7.468, 23.893], [9.867, 1.916, 17.213], [0.565, 4.979, 15.151], [9.667, 5.916, 20.302], [3.246, 9.495, 17.318], [10.069, 6.029, 22.37], [3.065, 4.655, 23.843], [8.322, 3.365, 23.466], [5.276, 10.202, 15.871], [4.82, 8.616, 23.464], [6.572, 0.677, 20.271], [1.32, 7.146, 22.077], [4.818, 1.9, 22.073], [4.82, 7.148, 22.075], [3.067, 9.906, 23.826], [7.147, 8.587, 19.429], [8.302, 10.337, 19.613], [8.111, 9.722, 17.297], [4.009, 3.241, 12.055], [4.869, 10.116, 18.455], [0.651, 0.063, 17.499], [10.068, 7.468, 23.892], [3.069, 6.029, 22.37], [2.832, 0.554, 20.036], [1.462, 3.692, 19.865], [3.857, 5.035, 14.337], [10.144, 3.144, 20.342], [6.568, 6.032, 22.367], [1.457, 0.417, 15.096], [10.073, 2.215, 23.886], [9.948, 1.247, 15.244], [8.319, 8.619, 23.464], [4.362, 7.849, 17.288], [8.324, 4.624, 21.887], [1.323, 1.899, 22.068], [1.315, 9.871, 21.879], [9.25, 3.554, 16.146], [6.571, 9.911, 23.836], [2.166, 8.479, 18.711], [4.824, 9.872, 21.88], [10.074, 4.658, 23.844], [1.186, 9.91, 19.808], [3.069, 2.212, 23.893], [8.571, 4.797, 18.269], [6.748, 5.756, 20.167], [4.815, 4.622, 21.887], [4.818, 3.365, 23.468], [3.164, 0.927, 16.564], [6.57, 4.658, 23.838], [4.946, 4.674, 19.826], [8.398, 6.869, 19.149], [2.985, 6.52, 18.285], [3.5, 3.11, 19.76], [8.318, 7.148, 22.075], [10.071, 0.78, 22.36], [6.569, 2.218, 23.889], [1.319, 8.615, 23.464], [6.569, 0.782, 22.361], [3.072, 7.466, 23.896], [10.068, 9.909, 23.835], [8.32, 1.899, 22.073], [3.349, 5.977, 20.237], [3.088, 0.552, 13.508], [1.322, 3.364, 23.466], [1.319, 4.62, 21.884], [2.078, 6.874, 14.466], [6.98, 6.891, 17.481], [9.132, 10.265, 13.559], [6.649, 4.609, 16.74], [6.494, 3.101, 12.184], [6.276, 3.163, 19.682], [1.719, 2.434, 15.071], [3.391, 3.038, 13.902], [9.656, 6.919, 17.331], [9.783, 8.764, 19.201], [10.28, 9.266, 15.062], [5.288, 9.453, 13.814], [7.199, 9.622, 13.87], [9.919, 4.292, 12.606], [1.344, 5.33, 18.818], [1.775, 6.466, 16.717], [8.342, 3.778, 19.975], [8.57, 1.608, 12.849], [4.941, 2.241, 14.984], [10.407, 3.305, 14.288], [9.898, 8.881, 17.003], [4.747, 7.499, 13.946], [2.426, 9.121, 15.523]]}, "run_times": ["melt and quench of 2 cells with the learned potential PET-MAD, 64 runs (167 atoms): 2,457 to 5,868 s each on 4 vCPUs (AMD EPYC, Intel Xeon).", "r²SCAN relaxation, 128 runs (167 atoms): 83 to 925 s each on 16 vCPUs (AMD EPYC, Intel Xeon).", "HSE06 single point, 4 runs (167 atoms): 431 to 597 s each on 16 vCPUs (AMD EPYC)."]}